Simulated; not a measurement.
{"formula": "Li4PbTiO6", "space_group": "C2", "property": "refractive index and optical absorption", "method": {"name": "r²SCAN by independent particles, moved to HSE06's gap, without excitons, local fields, phonons or spin–orbit coupling", "program": "dft", "known_error": "In our tests on 54 crystals with direct gaps over 1.2 eV, it missed the refractive index measured below the gap by 3% on average, while Abbe numbers were about a quarter too high, and absorption near the edge was often only half the measured."}, "notes": ["If p, d or f levels of Pb form a band edge, spin–orbit coupling mixes them, which can shrink the spread between polarisations.", "The onsets share the error of HSE06's gap. In our tests on 25 oxides of early transition metals to which it gave 2 to 4 eV, HSE06 missed the measured gap, mostly an edge of absorption, by 0.4 eV on average, and was usually too wide.", "The remaining notes are on the crystal's structure and ground state.", "The gap in r²SCAN is typically 20 to 30% too narrow, by our tests."], "structure": {"cell": {"a": 5.275, "b": 9.208, "c": 5.183, "beta": 109.12}, "sites": [["Li", "2a", 0, 0, 0], ["Li", "2a", 0, 0.3161, 0], ["Li", "2a", 0, 0.6882, 0], ["Li", "2b", 0, 0.1669, 0.5], ["Pb", "2b", 0, 0.5, 0.5], ["Ti", "2b", 0, 0.8343, 0.5], ["O", "4c", 0.2325, 0.8326, 0.2688], ["O", "4c", 0.2258, 0.6767, 0.7393], ["O", "4c", 0.2299, 0.9802, 0.7363]], "relaxed_in": "r²SCAN", "starting_structure": "a calculated one from the Open Quantum Materials Database"}, "values": {"refractive_index_at_long_wavelengths": 2.08, "electronic_permittivity": 4.31, "refractive_index_at_589_nm": 2.15, "refractive_index_at_589_nm_by_polarisation": {"perpendicular to the ab plane": 2.05, "along b": 2.2, "along a": 2.2}, "birefringence_at_long_wavelengths": 0.13, "birefringence_at_589_nm": 0.155, "abbe_number": 19, "onset_of_direct_absorption_at_1_per_μm_eV": 3.93, "onset_above_band_gap_eV": 0.19, "onset_of_direct_absorption_at_10_per_μm_eV": 4.17, "direct_absorption_at_589_nm_per_μm": 0, "efficiency_of_an_ideal_solar_cell_0.5_μm_thick_by_direct_absorption_percent": 0.1}, "ground_state": {"method": "r²SCAN", "program": "dft", "energy_above_hull_meV_per_atom": 49, "magnetic_order": "none"}, "notes_on_the_results": {"notes": ["Every transition is moved up by 1.02 eV, which makes the least direct gap 3.93 eV, as in HSE06. The band gap in HSE06 is 3.74 eV, and without phonons nothing is absorbed between the two.", "The transition across r²SCAN's least direct gap, at Γ, is allowed: its Kane energy 2|p|²/m is 1.25 eV, as a mean over polarisations. That is summed over the 2 transitions within about 0.03 eV of the lowest.", "Some polarisation reaches 1 per μm at 3.93 eV, and at 4.01 eV all of them do, a spread of 0.08 eV. The first polarisation lies nearly perpendicular to the bc plane and the last nearly perpendicular to the ab plane, 82° apart.", "Up to 11 eV, the mean ε₂, smoothed by 0.1 eV, has peaks of 4.8 at 5.7 eV and 7.0 at 8.0 eV."]}, "run_times": {"this_property": ["HSE06 single point with band energies (12 atoms, 80 k-points, bands at 8 k-points): 18 s on 16 vCPUs (Intel Xeon).", "r²SCAN single point with independent-particle optics (12 atoms, 135 k-points, 72 bands, k·p interpolation between the k-points): 47 s on 4 vCPUs (Intel Xeon).", "r²SCAN single point with independent-particle optics (12 atoms, 135 k-points, 1 k-point for the optics, 23 empty bands): 24 s on 4 vCPUs (Intel Xeon).", "Together these used 9.5 vCPU-minutes."]}}